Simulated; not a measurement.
{"material": "amorphous SiO₂/largely crystalline HfO₂ with an oxide layer of 50% B and 50% Zr", "family": "dipole layers between amorphous silica and largely crystalline hafnia", "design": {"dopant": "B", "codopant": "Zr", "share": 50}, "added_cations_1e14_per_cm2": {"B": 3.63, "Zr": 3.63}, "method": "Learned potentials made this structure. NEP89 quenched the two films, and PET-MAD relaxed them, and then, with every mass set to 25 u, melted the middle of the stack at 5000 K, held it at 3200 K for 4.5 ps, cooled it to 1400 K in 9 ps and then to 100 K, and relaxed it. r²SCAN at 500 eV (PAW, Γ point, dipole correction) then relaxed it for up to 12 steps, towards 0.12 eV/Å. Atoms tagged 0 stayed where the potentials put them, and those tagged 2 moved as one body. The undoped stacks' and crystalline oxides' values were calculated beforehand in the DFT code, with the same PAW files. A threshold shift is the vacuum step of a blank, which is the same stack with a layer of HfO₂, less this stack's.", "check_against_measurements": "This method missed its check: for six elements, differences between mean shifts were 0.32 V off, where 0.25 was allowed and predicting no change gives 0.44. That supports a large change's direction, and not its size. The other quantities are unchecked. No measured shift was compared for B. No measured shift was compared for Zr.", "limits": "There is no silicon channel, gate metal or fixed charge, and the layer was put at the interface by hand. The potentials have no explicit long-range electrostatics. PET-MAD's energies favour large dipoles more than r²SCAN's do, so it probably exaggerates differences between layers. The slab's free faces can set its gap. The melt's height is fixed by an assumed volume for each oxide, which the added thickness mostly repeats.", "note": "This is one small glass. Its step scatters from glass to glass by 0.6 to 1.2 V, depending on the layer, so only the mean of many is a prediction. A state's shares are as the DFT code divides it among the atoms, and another division would give other shares.", "zero_of_the_shifts": "The blank only adds HfO₂ to HfO₂, which should shift nothing, yet its vacuum step lies 0.26 ± 0.05 V from that of the stack with no layer, for an unknown cause. So the zero of these shifts is unsure by about that much, and those from the blank were mostly more negative than the measured ones. This layer's mean shift is negative from the blank and positive from the stack with no layer, so the calculation doesn't show which way it moves a threshold.", "threshold_shift_of_all_cells_V": {"mean": -0.126, "standard_error": 0.064, "cells": 127, "mean_from_the_stack_with_no_layer": 0.138}, "r2SCAN": {"vacuum_step_hafnia_less_silica_eV": -0.378, "slab_gap_eV": 3.825, "highest_filled_state_shares": {"O": 0.95, "Si": 0.0, "Hf": 0.05, "B": 0.0, "Zr": 0.0}, "lowest_empty_state_shares": {"O": 0.33, "Si": 0.02, "Hf": 0.03, "B": 0.03, "Zr": 0.59}, "threshold_shift_V": -1.318, "largest_force_left_eV_per_angstrom": 0.111, "dopants": {"B": {"effective_coordination_number": 2.92, "oxygen_bond_angstrom": 1.367, "share_of_its_oxygens_on_Si": 0.17, "share_of_its_oxygens_on_Hf": 0.5}, "Zr": {"effective_coordination_number": 4.61, "oxygen_bond_angstrom": 2.037, "share_of_its_oxygens_on_Si": 0.3, "share_of_its_oxygens_on_Hf": 0.6}}, "Si_O_Si_bridges": 43, "oxygens_on_one_Si": 10, "O_O_bonds": 0}, "structure_from_the_learned_potentials": {"cell_angstrom": [10.5, 10.5, 29.0], "elements": "O O O O O Si Si O O O O O O O Si O O Si O O O Si Si Si Si O O Si O O O Si O Si O O O O O O O Si O O O Si O Si O O Si Si O O Si O Si O O Si Si O O O Si O Si O O Si O Si O O O O Hf Hf O Hf Hf O O O O O O O O Hf O O Hf Hf O Hf O Hf Hf O O O Hf O Hf Hf O Hf O Hf O O O O Hf O Hf Hf O Hf O Hf O Hf O O O O O O O O O O O O O O O Hf Hf Hf O O O O O B O Zr O Zr O B O B O Zr B O O O O Zr O O", "tags": "0001000011000001111000010111010011111001001001101011111011010011100111102112122122111112222121222111112112221121221212221112111222121122212121121111111111111111111111", "positions_angstrom": [[8.595, 2.858, 5.235], [7.49, 2.323, 7.545], [4.572, 2.184, 7.829], [4.508, 6.832, 12.758], [8.938, 7.068, 8.486], [7.246, 3.088, 6.136], [4.482, 1.883, 6.24], [7.182, 4.684, 6.418], [8.293, 3.482, 12.104], [4.642, 0.105, 9.599], [0.291, 10.341, 7.899], [3.583, 8.041, 5.783], [9.866, 8.601, 6.193], [5.073, 6.066, 6.347], [10.054, 2.414, 5.837], [10.43, 4.766, 11.408], [2.226, 6.213, 11.904], [4.384, 1.695, 9.358], [2.902, 2.197, 9.929], [5.875, 2.416, 5.556], [7.478, 7.368, 6.385], [3.532, 6.531, 6.387], [8.811, 2.454, 8.467], [4.549, 6.971, 14.398], [6.568, 6.095, 6.922], [8.859, 3.683, 9.483], [2.25, 10.01, 10.43], [3.655, 3.423, 10.74], [2.935, 6.519, 7.908], [3.398, 4.807, 9.926], [10.207, 0.818, 5.499], [3.209, 9.513, 6.371], [3.303, 3.678, 12.278], [10.097, 8.98, 11.685], [0.581, 10.031, 12.41], [2.936, 0.834, 12.705], [8.977, 1.133, 9.394], [2.65, 5.409, 5.573], [6.499, 6.269, 8.543], [5.146, 2.757, 10.388], [4.184, 0.282, 5.995], [2.167, 3.931, 6.114], [1.087, 6.033, 9.547], [8.343, 9.506, 8.012], [10.048, 2.59, 7.447], [7.673, 6.806, 9.552], [5.286, 0.605, 14.584], [9.527, 10.202, 8.909], [8.109, 5.751, 10.687], [0.786, 3.398, 5.411], [3.362, 7.465, 11.814], [2.163, 10.115, 12.055], [9.943, 9.309, 10.137], [3.82, 8.002, 10.334], [0.758, 6.119, 11.118], [2.064, 4.099, 7.749], [3.484, 9.438, 9.544], [2.774, 8.716, 12.629], [1.741, 9.798, 5.775], [8.908, 4.374, 10.924], [8.673, 8.107, 7.217], [3.147, 9.31, 7.973], [0.025, 7.422, 11.663], [7.075, 7.248, 13.169], [7.243, 8.447, 12.109], [3.262, 2.797, 5.71], [2.335, 5.307, 8.819], [7.148, 8.046, 10.519], [6.317, 9.703, 12.623], [6.656, 10.476, 14.032], [8.707, 9.092, 12.438], [0.245, 10.005, 6.309], [3.856, 2.646, 23.698], [8.366, 1.004, 17.418], [9.999, 4.395, 18.12], [1.415, 2.645, 23.759], [8.866, 0.905, 19.418], [2.564, 4.395, 23.333], [9.064, 7.894, 21.744], [3.553, 1.614, 14.395], [10.476, 6.144, 22.234], [9.105, 9.65, 23.695], [7.559, 9.493, 15.077], [4.719, 6.211, 19.999], [5.131, 0.427, 17.561], [7.83, 9.658, 19.491], [9.829, 7.186, 14.778], [9.104, 2.649, 23.697], [6.663, 2.647, 23.752], [2.563, 0.894, 23.332], [6.344, 0.897, 21.934], [7.591, 6.116, 19.407], [7.81, 4.396, 23.326], [3.921, 4.166, 19.525], [1.415, 9.643, 23.758], [10.478, 2.646, 22.229], [9.067, 0.903, 21.741], [1.017, 2.808, 18.51], [0.883, 9.402, 18.119], [9.975, 7.78, 18.02], [1.878, 7.604, 19.083], [5.121, 2.642, 20.123], [2.564, 7.893, 23.335], [2.915, 2.316, 18.963], [0.689, 6.085, 18.375], [5.226, 6.147, 22.224], [6.34, 4.397, 21.935], [7.811, 7.896, 23.327], [4.759, 7.876, 17.896], [9.049, 0.424, 15.782], [3.816, 0.897, 21.747], [0.528, 5.252, 14.003], [6.664, 6.147, 23.75], [3.857, 9.649, 23.704], [8.834, 7.989, 19.674], [3.815, 7.901, 21.748], [3.716, 8.076, 19.621], [7.813, 0.897, 23.324], [1.092, 0.896, 21.943], [10.479, 9.644, 22.228], [10.123, 6.139, 20.158], [8.755, 4.32, 19.702], [2.03, 4.676, 19.032], [5.226, 2.646, 22.226], [5.436, 5.694, 14.908], [5.006, 4.613, 17.92], [10.294, 2.784, 20.147], [1.09, 4.397, 21.947], [1.417, 6.144, 23.765], [3.86, 6.147, 23.701], [10.36, 9.433, 20.026], [6.665, 9.647, 23.752], [1.449, 6.08, 16.496], [4.925, 9.616, 20.168], [9.061, 4.403, 21.742], [3.813, 4.401, 21.745], [9.105, 6.146, 23.706], [7.817, 2.626, 19.539], [1.092, 7.891, 21.946], [4.065, 9.563, 16.578], [5.226, 9.648, 22.229], [5.984, 6.278, 18.17], [8.719, 5.159, 14.601], [6.342, 7.898, 21.936], [2.919, 9.867, 18.482], [4.018, 3.746, 14.847], [2.351, 8.298, 16.385], [5.285, 4.317, 14.853], [4.959, 8.321, 15.109], [2.367, 4.662, 13.77], [1.641, 2.794, 14.262], [8.191, 3.236, 14.026], [1.113, 2.81, 16.529], [2.2, 7.036, 15.955], [0.013, 9.855, 16.334], [9.914, 5.864, 14.479], [2.978, 6.542, 14.796], [7.857, 7.37, 15.025], [0.699, 2.645, 15.292], [6.369, 3.538, 14.699], [7.228, 6.803, 16.738], [7.778, 1.175, 14.026], [9.879, 2.278, 14.975], [4.389, 0.883, 19.294], [2.881, 0.452, 15.714], [0.318, 0.88, 18.516]]}, "structure_after_r2SCAN": {"cell_angstrom": [10.5, 10.5, 29.0], "elements": "O O O O O Si Si O O O O O O O Si O O Si O O O Si Si Si Si O O Si O O O Si O Si O O O O O O O Si O O O Si O Si O O Si Si O O Si O Si O O Si Si O O O Si O Si O O Si O Si O O O O Hf Hf O Hf Hf O O O O O O O O Hf O O Hf Hf O Hf O Hf Hf O O O Hf O Hf Hf O Hf O Hf O O O O Hf O Hf Hf O Hf O Hf O Hf O O O O O O O O O O O O O O O Hf Hf Hf O O O O O B O Zr O Zr O B O B O Zr B O O O O Zr O O", "tags": "0001000011000001111000010111010011111001001001101011111011010011100111102112122122111112222121222111112112221121221212221112111222121122212121121111111111111111111111", "positions_angstrom": [[8.595, 2.858, 5.235], [7.49, 2.323, 7.545], [4.572, 2.184, 7.829], [4.533, 6.792, 12.686], [8.938, 7.068, 8.486], [7.246, 3.088, 6.136], [4.482, 1.883, 6.24], [7.182, 4.684, 6.418], [8.275, 3.45, 12.083], [4.644, 0.099, 9.596], [0.291, 10.341, 7.899], [3.583, 8.041, 5.783], [9.866, 8.601, 6.193], [5.073, 6.066, 6.347], [10.054, 2.414, 5.837], [10.422, 4.741, 11.381], [2.228, 6.192, 11.859], [4.382, 1.686, 9.356], [2.901, 2.192, 9.916], [5.875, 2.416, 5.556], [7.478, 7.368, 6.385], [3.532, 6.531, 6.387], [8.811, 2.454, 8.467], [4.573, 6.83, 14.323], [6.568, 6.095, 6.922], [8.842, 3.692, 9.464], [2.254, 9.998, 10.444], [3.659, 3.419, 10.721], [2.935, 6.519, 7.908], [3.415, 4.8, 9.9], [10.207, 0.818, 5.499], [3.209, 9.513, 6.371], [3.29, 3.68, 12.248], [10.098, 8.96, 11.686], [0.59, 9.989, 12.436], [2.966, 0.775, 12.73], [8.978, 1.134, 9.385], [2.65, 5.409, 5.573], [6.499, 6.269, 8.543], [5.148, 2.752, 10.377], [4.184, 0.282, 5.995], [2.167, 3.931, 6.114], [1.069, 6.006, 9.528], [8.343, 9.506, 8.012], [10.048, 2.59, 7.447], [7.677, 6.792, 9.551], [5.307, 0.525, 14.559], [9.527, 10.202, 8.909], [8.109, 5.74, 10.685], [0.786, 3.398, 5.411], [3.36, 7.424, 11.783], [2.172, 10.072, 12.076], [9.953, 9.328, 10.143], [3.818, 7.992, 10.31], [0.758, 6.094, 11.109], [2.064, 4.099, 7.749], [3.48, 9.434, 9.548], [2.782, 8.664, 12.62], [1.741, 9.798, 5.775], [8.897, 4.357, 10.919], [8.673, 8.107, 7.217], [3.147, 9.31, 7.973], [0.024, 7.404, 11.626], [7.105, 7.146, 13.135], [7.25, 8.369, 12.102], [3.262, 2.797, 5.71], [2.335, 5.307, 8.819], [7.144, 8.025, 10.501], [6.286, 9.591, 12.608], [6.653, 10.362, 14.008], [8.7, 9.048, 12.424], [0.245, 10.005, 6.309], [3.792, 2.33, 23.649], [8.377, 0.764, 17.373], [9.978, 4.087, 18.059], [1.35, 2.33, 23.71], [8.849, 0.592, 19.373], [2.499, 4.079, 23.284], [8.999, 7.579, 21.696], [3.553, 1.45, 14.481], [10.411, 5.828, 22.186], [9.04, 9.334, 23.646], [7.517, 9.354, 15.056], [4.68, 5.911, 19.95], [5.106, 0.148, 17.58], [7.807, 9.343, 19.399], [9.786, 7.061, 14.728], [9.039, 2.333, 23.648], [6.598, 2.331, 23.703], [2.498, 0.579, 23.283], [6.279, 0.581, 21.885], [7.563, 5.824, 19.359], [7.745, 4.08, 23.277], [3.891, 3.873, 19.475], [1.35, 9.327, 23.708], [10.413, 2.331, 22.18], [9.002, 0.587, 21.692], [0.986, 2.511, 18.479], [0.845, 9.104, 18.05], [9.947, 7.472, 17.947], [1.834, 7.308, 19.018], [5.076, 2.344, 20.077], [2.498, 7.578, 23.286], [2.88, 2.04, 18.925], [0.665, 5.781, 18.31], [5.161, 5.831, 22.176], [6.275, 4.081, 21.886], [7.746, 7.58, 23.278], [4.712, 7.584, 17.859], [9.056, 0.238, 15.728], [3.751, 0.581, 21.698], [0.529, 5.182, 13.907], [6.599, 5.832, 23.701], [3.792, 9.333, 23.655], [8.809, 7.676, 19.619], [3.75, 7.585, 21.699], [3.661, 7.767, 19.591], [7.748, 0.581, 23.275], [1.027, 0.58, 21.894], [10.414, 9.328, 22.179], [10.102, 5.829, 20.089], [8.724, 4.006, 19.651], [2.006, 4.394, 18.973], [5.161, 2.331, 22.177], [5.453, 5.53, 14.768], [4.999, 4.333, 17.872], [10.254, 2.484, 20.099], [1.025, 4.082, 21.898], [1.352, 5.828, 23.716], [3.794, 5.831, 23.652], [10.313, 9.133, 19.972], [6.6, 9.332, 23.704], [1.504, 5.778, 16.411], [4.869, 9.298, 20.125], [8.996, 4.087, 21.693], [3.748, 4.085, 21.696], [9.04, 5.83, 23.657], [7.796, 2.313, 19.501], [1.027, 7.575, 21.897], [4.045, 9.3, 16.619], [5.16, 9.332, 22.18], [5.946, 5.998, 18.145], [8.756, 4.983, 14.603], [6.277, 7.582, 21.887], [2.879, 9.574, 18.457], [4.027, 3.586, 14.85], [2.297, 8.054, 16.369], [5.291, 4.152, 14.808], [4.985, 8.15, 15.091], [2.345, 4.517, 13.8], [1.629, 2.652, 14.242], [8.194, 3.092, 13.999], [1.143, 2.505, 16.502], [2.209, 6.8, 15.913], [-0.037, 9.604, 16.274], [9.906, 5.742, 14.431], [3.014, 6.389, 14.741], [7.824, 7.228, 15.027], [0.695, 2.442, 15.264], [6.385, 3.376, 14.702], [7.174, 6.549, 16.691], [7.804, 1.027, 13.956], [9.877, 2.112, 14.946], [4.315, 0.589, 19.31], [2.891, 0.206, 15.718], [0.315, 0.579, 18.478]]}, "run_times": ["melt and quench of 2 cells with the learned potential PET-MAD, 64 runs (166 atoms): 2,030 to 6,661 s each on 4 vCPUs (AMD EPYC, Intel Xeon).", "r²SCAN relaxation, 127 runs (166 atoms): 93 to 760 s each on 16 vCPUs (AMD EPYC, Intel Xeon).", "HSE06 single point, 4 runs (166 atoms): 392 to 608 s each on 16 vCPUs (AMD EPYC)."]}